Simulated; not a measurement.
{"formula": "Ag3Sn", "space_group": "Pmm2", "property": "plasma frequency and Fermi velocity", "method": {"name": "r²SCAN", "program": "The DFT code and BoltzTraP2 26.3.1", "known_error": "In our tests on 28 metals, its plasma frequencies missed the measured ones by 13% in the median and were mostly too high, most of all in the magnets Fe and FeSn, at 1.7 and 2.6 times the measured."}, "notes": ["BoltzTraP2 interpolated the bands from 1078 irreducible k-points. The sums over the Fermi surface are at 300 K, without spin–orbit coupling. The plasma frequency is Drude's, unscreened. All electrons are taken to have one mean free path λ, which isn't calculated. Correlations that make electrons heavier are left out.", "The remaining notes are on the crystal's structure and ground state.", "r²SCAN puts grey tin, the reference for Sn, about 0.1 eV per atom too far below white tin, the metal (against the real difference in Mehl et al., arXiv:2010.07168). So a metal's formation energy can be about 0.1 eV too high for each Sn atom, as our fit to measured intermetallics also finds, with a wide scatter. That changes its energy above the hull only where elemental Sn is a competing phase."], "caution": "The crystal's structure or ground state is in some doubt; see the notes after the results.", "structure": {"cell": {"a": 3.108, "b": 4.725, "c": 5.191}, "sites": [["Ag", "1a", 0, 0, 0], ["Ag", "1b", 0, 0.5, 0.3232], ["Ag", "1c", 0.5, 0, 0.4845], ["Sn", "1d", 0.5, 0.5, 0.8214]], "relaxed_in": "r²SCAN", "starting_structure": "a calculated one from the Alexandria database"}, "values": {"plasma_frequency_eV": 7.32, "rms_fermi_velocity_1e5_m_per_s": 11.3, "resistivity_times_mean_free_path_1e-16_ohm_m2": 11.0, "lowest_plasma_frequency_eV": 6.98, "highest_plasma_frequency_eV": 7.72, "resistivity_times_mean_free_path_along_best_axis_1e-16_ohm_m2": 9.86, "resistivity_times_mean_free_path_along_worst_axis_1e-16_ohm_m2": 12.0}, "ground_state": {"method": "r²SCAN", "program": "dft", "energy_above_hull_meV_per_atom": 67, "magnetic_order": "none"}, "notes_on_the_results": {"notes": ["The plasma frequency is 7.72 eV along a, 7.23 along b and 6.98 along c, with a root mean square of 7.32. On their own k-mesh, these sums have 0.30 states per eV and atom at the Fermi level.", "The resistivity times λ is 9.86 × 10⁻¹⁶ Ω m² along a, 11.4 along b and 12.0 along c, with a harmonic mean of 11.0.", "The remaining notes are on the crystal's structure and ground state.", "Another structure of this formula, one built by analogy in space group Cmcm, lies 49 meV per atom below the crystal.", "Another structure of this formula, a measured one (COD 9011118) in space group Pmmn, lies 47 meV per atom below the crystal."]}, "run_times": {"this_property": ["r²SCAN single point with band energies, 4 runs (4 atoms, 540 k-points): from 16 s (bands at 168 k-points) to 23 s (bands at 320 k-points) on 4 vCPUs (AMD EPYC), summing to 78 s.", "r²SCAN single point with band energies (4 atoms, 540 k-points, bands at 1,078 k-points): 13 s on 16 vCPUs (AMD EPYC).", "BoltzTraP2, band interpolation and Boltzmann transport, 3 runs (4 atoms, 3 bands): from 7 s (168 irreducible k-points) to 11 s (1,078 irreducible k-points) on 4 vCPUs (Intel Xeon), summing to 25 s.", "Together these used 10 vCPU-minutes."]}}